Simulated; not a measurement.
{"formula": "Rb2Li3Br5", "space_group": "C2/m", "property": "refractive index and optical absorption", "method": {"name": "r²SCAN+rVV10 by independent particles, moved to HSE06's gap, without excitons, local fields, phonons or spin–orbit coupling", "program": "dft", "known_error": "In our tests on 54 crystals with direct gaps over 1.2 eV, it missed the refractive index measured below the gap by 3% on average, while Abbe numbers were about a quarter too high, and absorption near the edge was often only half the measured."}, "notes": ["The onsets rest on HSE06's gap, which is too narrow in such halides, and leave out excitons, which lower a real edge and so take back part of that error. In our tests on five, that gap lay from 1.5 eV under the measured edge of absorption to 0.3 above it.", "The remaining notes are on the crystal's structure and ground state.", "The gap of a halide in r²SCAN+rVV10 is typically 25 to 35% too narrow, by our tests."], "caution": "Some of these results are doubtful; see the notes after them.", "structure": {"cell": {"a": 14.83, "b": 4.259, "c": 9.922, "beta": 116.35}, "sites": [["Rb", "4i", 0.183, 0, 0.7317], ["Li", "2a", 0, 0, 0], ["Li", "4i", 0.4433, 0, 0.7006], ["Br", "2d", 0, 0.5, 0.5], ["Br", "4i", 0.146, 0, 0.3049], ["Br", "4i", 0.3974, 0, 0.0625]], "relaxed_in": "r²SCAN+rVV10", "starting_structure": "a calculated one from the Alexandria database"}, "values": {"refractive_index_at_long_wavelengths": 1.7, "electronic_permittivity": 2.87, "refractive_index_at_589_nm": 1.72, "birefringence_at_long_wavelengths": 0.004, "birefringence_at_589_nm": 0.005, "abbe_number": 39, "onset_of_direct_absorption_at_1_per_μm_eV": 5.8, "onset_above_band_gap_eV": 0.09, "onset_of_direct_absorption_at_10_per_μm_eV": 6.68, "direct_absorption_at_589_nm_per_μm": 0, "efficiency_of_an_ideal_solar_cell_0.5_μm_thick_by_direct_absorption_percent": 0.0}, "ground_state": {"method": "r²SCAN+rVV10", "program": "dft", "energy_above_hull_meV_per_atom": 1, "magnetic_order": "none"}, "notes_on_the_results": {"notes": ["Every transition is moved up by 0.55 eV, which makes the least direct gap 5.71 eV, as in HSE06. That is also its band gap.", "The transition across r²SCAN+rVV10's least direct gap, at Γ, is allowed: its Kane energy 2|p|²/m is 2.80 eV, as a mean over polarisations.", "Some polarisation reaches 1 per μm at 5.72 eV, and at 5.97 eV all of them do, a spread of 0.25 eV. The first polarisation lies along c and the last along b, 90° apart.", "Up to 13 eV, the mean ε₂, smoothed by 0.1 eV, has peaks of 4.5 at 9.0 eV and 4.4 at 10.6 eV.", "Spin–orbit coupling, which is left out, narrows the least direct gap by 0.12 eV, and may move the onsets by as much."]}, "run_times": {"this_property": ["HSE06 single point with band energies (10 atoms, 24 k-points, bands at 3 k-points): 22 s on 16 vCPUs (Intel Xeon).", "r²SCAN+rVV10 single point with independent-particle optics (10 atoms, 81 k-points, 82 bands, k·p interpolation between the k-points): 42 s on 4 vCPUs (Intel Xeon).", "r²SCAN+rVV10 single point with independent-particle optics (10 atoms, 81 k-points, 1 k-point for the optics, 29 empty bands): 26 s on 4 vCPUs (Intel Xeon).", "Together these used 10 vCPU-minutes."]}}